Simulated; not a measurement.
{"title": "H₂O breaking the Ge–Ge dimer bond of (*Ge)₂(*GeH)GeH, on Ge(100)-(2×1), with one H on each dimer atom", "sort": "cleavage of a dimer bond", "process": "chemical etching, by neutral molecules or atoms in a vacuum, with no ions, light or solvent", "equation": "(*Ge)₂(*GeH)GeH + H₂O(g) → (*Ge)₂GeH(OH) + *GeH₂", "notation": "A star marks an atom that is bound to the rest of the solid, a dot a dangling bond, and (g) one molecule or atom in the gas.", "surface": "Ge(100)-(2×1), with one H on each dimer atom.", "molecules": ["H₂O, water"], "series": [{"series": "A molecule breaks one of a surface atom's bonds (the proton's relay: none; the surface: Ge(100)-(2×1), with one H on each dimer atom; the site: 1; the bond: to *GeH (a dimer bond); the atom's end groups: H; the atom's bonds to the solid: 3)", "what_changes": "the etchant", "here": "H₂O"}, {"series": "A molecule breaks one of a surface atom's bonds (the etchant: H₂O; the surface: Ge(100)-(2×1), with one H on each dimer atom; the site: 1; the bond: to *GeH (a dimer bond); the atom's end groups: H; the atom's bonds to the solid: 3)", "what_changes": "the proton's relay", "here": "none"}, {"series": "A molecule breaks one of a surface atom's bonds (the etchant: H₂O; the proton's relay: none; the surface: Ge(100)-(2×1), with one H on each dimer atom; the site: 1; the atom's end groups: H; the atom's bonds to the solid: 3; the kind of bond: one to the solid)", "what_changes": "the bond", "here": "to *GeH (a dimer bond)"}, {"series": "A molecule breaks one of a surface atom's bonds (the etchant: H₂O; the proton's relay: none; the surface: Ge(100)-(2×1), with one H on each dimer atom; the site: 1; the bond: to *GeH (a dimer bond); the atom's bonds to the solid: 3)", "what_changes": "the atom's end groups", "here": "H"}, {"series": "A molecule breaks one of a surface atom's bonds (the etchant: H₂O; the proton's relay: none; the atom's end groups: H; the atom's bonds to the solid: 3; the kind of bond: one to the solid)", "what_changes": "the surface and its site, and where an atom has unlike bonds the one that breaks", "here": "Ge(100)-(2×1), with one H on each dimer atom; site 1; (*Ge)₂(*GeH)GeH; bond to *GeH (a dimer bond)"}], "method": {"slab": "The slab was cut from the bulk crystal, with 7 atomic layers and an H-capped back. The lowest 2 layers and their H are held. For this record DFT relaxed all but the 32 held atoms of the slab's 80 (Ge₅₆H₂₄), in a periodic cell of 11.31 by 11.31 Å at 90° (1.28 nm²) that is 25 Å high. The cell's sides and the held atoms' places were set beforehand, with our DFT code, another plane-wave PAW code.", "dft": "Plane-wave PAW DFT in VASP 6.6.1, with a cutoff of 500 eV, a 2×2 mesh of k-points shifted from Γ by 0.5 and 0.5 of a step, Gaussian smearing of 0.01 eV and a dipole correction. Each gas is one molecule in a box, at the same cutoff. The PAW datasets are VASP's Ge_GW, Ge_d, H_GW and O_GW_new, whose projectors are applied in real space on slabs. Of an element's two, the one with the d shell as valence is for its atoms in the bonds that the search named, those that leave, those bound to N, O or F before the step, and a gas's. Structures were converged on r²SCAN+rVV10's own forces, to 0.03 eV/Å unless a doubt says otherwise, by our optimiser, in which a learned potential only chooses the next point. A few later relaxations took BFGS steps instead. Each energy is then a single point from a fresh start, with its total moment held at a whole number. Where a closed shell on a slab had orbitals that polarise easily, or a narrow gap, a start with opposed moments was tried too, and a triplet if that won, if the gap was narrow or, in r²SCAN+rVV10, if one atom had filled and empty levels close together. A molecule with a small gap was tried at other total moments. Other methods began from r²SCAN+rVV10's moments, and on a slab kept an open shell's total. The lowest state is given, and that search can miss a lower one. The values in HSE06-D3(BJ), rev-vdW-DF2 and RPBE are such single points on r²SCAN+rVV10's structures, and not those methods' own minima or saddles. RPBE has no dispersion term, so can put a state that dispersion binds, as it does a large adsorbed molecule, far too high. The values on a finer k-mesh are single points on the same structures. Short launches in RPBE start each run, seed its spins, and print the charges of r²SCAN+rVV10's orbitals, which they then hold still. Their energies and forces, of which VASP can warn, aren't used. HSE06's exact exchange is on VASP's coarser grid (PRECFOCK = Fast), which by an estimate puts about 1% of such cases off by 0.02 to 0.05 eV, or over 10% of a small value.", "search": "Paths were searched with the potential PET-MAD (PET-MAD-S 1.6, learned from r²SCAN without spin), with D3(BJ) added. From 1 choice of reacting atoms it relaxed 108 poses with the bonds half made, tried to climb from 14 of them to saddles, and drove the bonds from 10 other starts, and found 23 paths, repeats included. 2 of the lowest paths were then tried in DFT. The record gives one that runs downhill from the gas if there is one, and otherwise the lowest, preferring those without side reactions. Each saddle has a negative curvature in DFT, and was followed down on both sides. A lower path, or another reaction altogether, may exist. Any barrier between the gas and the path's start wasn't searched for in DFT. Beside those counts, a second search from 31 new starts, with another learned potential, offered DFT one further path. The lowest product was also sought by a second search, from new starts. DFT also relaxed an adsorbed form that an earlier search had met on this surface, for this step or another. That gave the adsorbed complex.", "clusters": "A value “on a cluster” is the slab's in HSE06-D3(BJ), plus the named method's less HSE06-D3(BJ)'s on H16Ge9O, which is cut from each structure around the reacting atoms, with H on its 12 cut bonds. A gas is its own cluster. Those runs are PySCF's, all-electron and scalar-relativistic (X2C), with density fitting and no counterpoise correction. The functionals are in x2c-TZVPPall with added diffuse functions, and the VV10 and rVV10 terms are evaluated on densities that were converged without them. Whatever the cluster leaves out, such as most of a molecule's binding by dispersion, stays the hybrid's. As a test of the cut, the change from r²SCAN+rVV10 to HSE06-D3(BJ) in the barrier differs by 0.01 eV between cluster and slab, or 1% of that value. In six steps of deposition, ωB97M-V's values on a cluster lay a mean 0.07 eV (6%) from its values on the whole slab in our DFT code, mostly binding more, and 0.19 eV (25%) for one adsorption.", "zero_point_terms": "They are harmonic, from the vibrations of 11 atoms at and around the reacting bonds, with all the others held. DFT's are from central differences of 0.03 Å, which soften the turning of an X–H, so that a free H₂'s or HF's reads up to about 200i cm⁻¹. "}, "known_errors": ["Where 17 saddles from the same search were set against experiments, mostly for small molecules on silicon and metals, r²SCAN+rVV10's energy from the gas was off by 0.38 eV on average (70% of their mean size), and too low in 16. Against seven measured activation energies of eliminations from silanes, halodisilanes and germanes in the gas, r²SCAN+rVV10 with zero-point terms was off by 0.18 eV on average (8%), and missed our mark on the changes between like reactions (0.28 eV off, or about 100% of their mean size). On those molecules ωB97M-V (7%) and CCSD(T) (5%) met our marks. The highest step of one atom's removal didn't predict the measured activation energies of eight whole etches of Si and SiO₂, and missed our mark. Three of those, all by halogens or their atoms, had a stage for which no path to a stable product was found, and the other five were off by 0.8 eV on average (about 80%). These checks, and any counts of repeated searches, are from calculations in our DFT code, another code. The quickest 26 of 28 steps that were searched afresh in both codes had the same sort of outcome, though in one a search found only a part of the path. Their r²SCAN+rVV10 barriers and other energies differed by a mean 0.018 eV (under 2%), and by at most 0.05 eV but for two reaction energies (0.13 and 0.28 eV), whose searches probably found different products. The other 2 weren't compared.", "In a random 44 steps with a whole barrier, a harder search from another seed moved that by a mean 0.04 eV (3%), and lowered no highest saddle by over 0.05 eV, but in two it found only a barrier 0.3 or 0.5 eV (5 or 48%) higher. Of eight with a partial or stray path, it lowered one by 1.05 eV (75% of those barriers' mean). Of 11 with no barrier, it gave a saddle in one. ", "Energies are electronic ones, extrapolated to no smearing, with no zero-point, thermal or entropy terms and no spin–orbit coupling. They hold for this slab and coverage, and the slab's size wasn't varied for this case."], "reacting_bonds": {"mechanism_searched": "The reacting Ge atom gains OH, and the Ge atom from which it parts gains H.", "site_and_mechanism": "directly", "bonds_to_form": ["Ge49–O81", "Ge52–H82"], "bonds_to_break": ["O81–H82", "Ge49–Ge52"]}, "outcome": "One saddle was found on the path.", "values": [{"quantity": "barrier", "definition": "The energy of the saddle less that of the adsorbed complex. The path itself starts 0.06 eV above the latter, and no barrier between those two was calculated.", "eV": {"r²SCAN+rVV10": 1.37, "HSE06-D3(BJ)": 1.41, "rev-vdW-DF2": 1.21, "RPBE": 1.25, "ωB97M-V on a cluster": 1.49, "r²SCAN+rVV10 on a finer k-mesh": 1.37}, "agreement": "The slab's 3 methods with dispersion span 0.20 eV, or 15% of r²SCAN+rVV10's value.", "zero_point_term_to_add_eV": {"r²SCAN+rVV10": 0.0}}, {"quantity": "saddle's energy from the gas", "definition": "The energy of the saddle less that of the reactants apart. It's negative where the saddle lies below the gas's level.", "eV": {"r²SCAN+rVV10": 1.11, "HSE06-D3(BJ)": 1.17, "rev-vdW-DF2": 0.98, "RPBE": 1.34, "ωB97M-V on a cluster": 1.26, "r²SCAN+rVV10 on a finer k-mesh": 1.11}, "agreement": "The slab's 3 methods with dispersion agree on the sign, and span 0.19 eV, or 17% of r²SCAN+rVV10's value. RPBE, without dispersion, has the same sign as r²SCAN+rVV10.", "zero_point_term_to_add_eV": {"r²SCAN+rVV10": 0.04}}, {"quantity": "reverse barrier", "definition": "The energy of the saddle less that of the path's end.", "eV": {"r²SCAN+rVV10": 1.05, "HSE06-D3(BJ)": 1.04, "rev-vdW-DF2": 0.88, "RPBE": 0.88, "ωB97M-V on a cluster": 1.23, "r²SCAN+rVV10 on a finer k-mesh": 1.05}, "agreement": "The slab's 3 methods with dispersion span 0.17 eV, or 16% of r²SCAN+rVV10's value.", "zero_point_term_to_add_eV": {"r²SCAN+rVV10": 0.06}}, {"quantity": "largest rise", "definition": "Each method's own largest rise from one state to a later one, between the reactants and the products, among the states that it calculated. In r²SCAN+rVV10 it's from the adsorbed complex to the saddle.", "eV": {"r²SCAN+rVV10": 1.37, "HSE06-D3(BJ)": 1.41, "rev-vdW-DF2": 1.21, "RPBE": 1.34, "ωB97M-V on a cluster": 1.49, "r²SCAN+rVV10 on a finer k-mesh": 1.37}, "agreement": "The slab's 3 methods with dispersion span 0.20 eV, or 15% of r²SCAN+rVV10's value.", "zero_point_term_to_add_eV": {"r²SCAN+rVV10": 0.0}}, {"quantity": "adsorption energy", "definition": "The energy of the adsorbed complex less that of the reactants apart. It's negative where the gas binds, before it reacts. Only places near the reacting sites were searched.", "eV": {"r²SCAN+rVV10": -0.26, "HSE06-D3(BJ)": -0.24, "rev-vdW-DF2": -0.23, "RPBE": 0.09, "ωB97M-V on a cluster": -0.23, "r²SCAN+rVV10 on a finer k-mesh": -0.26}, "agreement": "The slab's 3 methods with dispersion agree on the sign, and span 0.03 eV, or 12% of r²SCAN+rVV10's value. RPBE, without dispersion, has the opposite sign to r²SCAN+rVV10.", "zero_point_term_to_add_eV": {"r²SCAN+rVV10": 0.04}}, {"quantity": "reaction energy", "definition": "The energy of the path's end less that of the reactants apart. It's negative where the step releases energy. The product is the minimum in which this path ends, and may not be the lowest.", "eV": {"r²SCAN+rVV10": 0.05, "HSE06-D3(BJ)": 0.12, "rev-vdW-DF2": 0.1, "RPBE": 0.45, "ωB97M-V on a cluster": 0.03, "r²SCAN+rVV10 on a finer k-mesh": 0.06}, "agreement": "The slab's 3 methods with dispersion agree on the sign, and span 0.07 eV. RPBE, without dispersion, has the same sign as r²SCAN+rVV10.", "zero_point_term_to_add_eV": {"r²SCAN+rVV10": -0.02}}, {"quantity": "reaction energy to the lowest product found", "definition": "The same equation's energy, to the lowest product found, which was built from another form of it by exchanging the places of unlike groups on one or two atoms, and relaxed by DFT. No path to that product was calculated. This case's series take this value. Its route or site: directly. In it Ge49 is bonded to H73, O81, Ge42 and Ge41; Ge52 is bonded to H76, H82, Ge44 and Ge45; O81 is bonded to H83 and Ge49; H82 is bonded to Ge52.", "eV": {"r²SCAN+rVV10": -0.04, "HSE06-D3(BJ)": 0.05, "rev-vdW-DF2": 0.02, "RPBE": 0.47, "r²SCAN+rVV10 on a finer k-mesh": -0.04}, "agreement": "The slab's 3 methods with dispersion disagree on the sign, and span 0.09 eV. RPBE, without dispersion, has the opposite sign to r²SCAN+rVV10."}], "rate_constants": {"about": "log₁₀ of rates in s⁻¹ over one saddle at one site, by harmonic transition-state theory. Each takes its method's energies, and r²SCAN+rVV10's quantum vibrations of the atoms that the zero-point terms cover, with those under 50 cm⁻¹ raised to that. The spread is that of the methods with dispersion. It isn't the whole error, since tunnelling, other paths, anharmonic motion and the other atoms' entropy are left out. None is given where a barrier is too low for the theory, or from a molecule that the method binds by under 3kT. They haven't been checked against measurements, and aren't rates of growth or etching.", "tables": [{"of": "From the gas over the saddle. It's for a free site and an ideal gas at 1 Torr, and holds while adsorbed molecules mostly desorb again. None is given where they would mostly fill the site.", "rates": [{"celsius": 25, "log10_per_second": {"r²SCAN+rVV10": -16.2, "HSE06-D3(BJ)": -17.2, "rev-vdW-DF2": -14.0, "RPBE": -20.1, "ωB97M-V on a cluster": -18.7}, "spread_in_decades": 4.7}, {"celsius": 250, "log10_per_second": {"r²SCAN+rVV10": -7.8, "HSE06-D3(BJ)": -8.4, "rev-vdW-DF2": -6.6, "RPBE": -10.1, "ωB97M-V on a cluster": -9.3}, "spread_in_decades": 2.7}, {"celsius": 600, "log10_per_second": {"r²SCAN+rVV10": -3.3, "HSE06-D3(BJ)": -3.6, "rev-vdW-DF2": -2.5, "RPBE": -4.6, "ωB97M-V on a cluster": -4.1}, "spread_in_decades": 1.6}]}, {"of": "From the adsorbed complex over the saddle. The molecule can desorb instead, so this doesn't rank gases by how readily they react.", "rates": [{"celsius": 25, "log10_per_second": {"r²SCAN+rVV10": -11.2, "HSE06-D3(BJ)": -11.8, "rev-vdW-DF2": -8.4, "RPBE": null, "ωB97M-V on a cluster": -13.1}, "spread_in_decades": 4.7}, {"celsius": 250, "log10_per_second": {"r²SCAN+rVV10": -1.4, "HSE06-D3(BJ)": -1.7, "rev-vdW-DF2": 0.2, "RPBE": null, "ωB97M-V on a cluster": -2.5}, "spread_in_decades": 2.7}]}, {"of": "Backwards from the path's end over the saddle.", "rates": [{"celsius": 25, "log10_per_second": {"r²SCAN+rVV10": -6.4, "HSE06-D3(BJ)": -6.2, "rev-vdW-DF2": -3.5, "RPBE": -3.5, "ωB97M-V on a cluster": -9.3}, "spread_in_decades": 5.8}, {"celsius": 250, "log10_per_second": {"r²SCAN+rVV10": 1.8, "HSE06-D3(BJ)": 1.9, "rev-vdW-DF2": 3.4, "RPBE": 3.4, "ωB97M-V on a cluster": 0.1}, "spread_in_decades": 3.3}, {"celsius": 600, "log10_per_second": {"r²SCAN+rVV10": 6.1, "HSE06-D3(BJ)": 6.2, "rev-vdW-DF2": 7.1, "RPBE": 7.1, "ωB97M-V on a cluster": 5.1}, "spread_in_decades": 2.0}]}]}, "states": {"about": "All of these are r²SCAN+rVV10's, unless a key names another method. An atom's number is its place in the cell, and a bonded neighbour is any atom within about 1.3 times the sum of the covalent radii, which at a saddle can be a mere contact. Energies count from the surface before the step, with any arriving gas far away. An imaginary wavenumber is from DFT's curvature along a direction that the optimiser's model gave, so its size is roughly a lower limit. Stiff vibrations are the harmonic ones above 1300 cm⁻¹, of the atoms around the reacting bonds alone. A slab's gap and edges are those of the whole thin slab at its k-points, surface states and underside included, so they aren't the material's own. Those points omit Γ, so they can overstate even the slab's gap, and serve only to compare states. Where a molecule has no bound empty level, its LUMO is a state of its box. The dipole is the whole cell's, and is positive where its positive end is on top. Bader's charges are left out where their basins were doubtful, and on a slab with covalent bonds between like atoms, where their signs can mislead. Hirshfeld's are on another scale, and are usually several times smaller. ", "in_order": [{"state": "the surface before the step", "is": "a minimum", "lengths_Å": {"Ge49–Ge52": 2.5}, "stiff_vibrations_per_cm": [2048, 2055], "bonded_neighbours_Å": {"Ge49": "H73 1.54, Ge42 2.45, Ge41 2.45, Ge52 2.50", "Ge52": "H76 1.54, Ge44 2.45, Ge45 2.45, Ge49 2.50"}, "hirshfeld_charges_e": {"Ge49": 0.06, "Ge52": 0.06}, "gap_eV": {"r²SCAN+rVV10": 1.38, "HSE06-D3(BJ)": 1.74}, "band_edges_from_the_vacuum_eV": {"r²SCAN+rVV10": {"highest_filled": -4.92, "lowest_empty": -3.54}, "HSE06-D3(BJ)": {"highest_filled": -5.11, "lowest_empty": -3.37}}, "dipole_e_Å": -0.02}, {"state": "the arriving gas", "is": "a molecule of H₂O", "lengths_Å": {"O81–H82": 0.96}, "stiff_vibrations_per_cm": [1629, 3778, 3882], "bonded_neighbours_Å": {"O81": "H82 0.96, H83 0.96", "H82": "O81 0.96"}, "hirshfeld_charges_e": {"O81": -0.31, "H82": 0.15}, "homo_lumo_gap_eV": {"r²SCAN+rVV10": 7.19, "HSE06-D3(BJ)": 7.95}}, {"state": "the adsorbed complex", "is": "a minimum off the path, the lowest that was found with the gas whole, which may lie at another site", "energy_eV": -0.26, "lengths_Å": {"O81–H82": 0.97, "O81–Ge46": 3.31, "H82–Ge49": 3.0}, "stiff_vibrations_per_cm": [1627, 1995, 2050, 3719, 3814], "bonded_neighbours_Å": {"Ge46": "Ge54 2.44, Ge53 2.45, Ge38 2.45, Ge33 2.48", "Ge49": "H73 1.55, Ge41 2.45, Ge42 2.45, Ge52 2.50", "O81": "H83 0.96, H82 0.97", "H82": "O81 0.97"}, "hirshfeld_charges_e": {"Ge46": 0.01, "Ge49": 0.06, "O81": -0.27, "H82": 0.13}, "gap_eV": {"r²SCAN+rVV10": 1.38, "HSE06-D3(BJ)": 1.74}, "dipole_e_Å": 0.03}, {"state": "the path's start", "is": "a minimum", "energy_eV": -0.21, "lengths_Å": {"Ge49–O81": 3.4, "Ge52–H82": 3.62, "O81–H82": 0.96, "Ge49–Ge52": 2.49}}, {"state": "the saddle", "is": "a saddle", "energy_eV": 1.11, "lengths_Å": {"Ge49–O81": 2.2, "Ge52–H82": 2.37, "O81–H82": 0.99, "Ge49–Ge52": 3.21}, "angles_deg": {"H82–O81–Ge49": 98, "Ge52–Ge49–O81": 69, "O81–H82–Ge52": 140, "Ge49–Ge52–H82": 51}, "stiff_vibrations_per_cm": [1529, 1932, 1957, 3284, 3702], "bonded_neighbours_Å": {"Ge49": "H73 1.56, O81 2.20, Ge41 2.43, Ge42 2.45", "Ge52": "H76 1.57, Ge45 2.45, Ge44 2.45", "O81": "H83 0.97, H82 0.99, Ge49 2.20", "H82": "O81 0.99"}, "hirshfeld_charges_e": {"Ge49": 0.16, "Ge52": -0.03, "O81": -0.19, "H82": 0.12}, "gap_eV": {"r²SCAN+rVV10": 1.35, "HSE06-D3(BJ)": 1.72}, "dipole_e_Å": 0.17}, {"state": "the path's end", "is": "a minimum", "energy_eV": 0.05, "lengths_Å": {"Ge49–O81": 1.81, "Ge52–H82": 1.53, "O81–H82": 2.41, "Ge49–Ge52": 4.39}, "stiff_vibrations_per_cm": [2012, 2058, 2138, 3800], "bonded_neighbours_Å": {"Ge49": "H73 1.55, O81 1.81, Ge42 2.44, Ge41 2.45", "Ge52": "H82 1.53, H76 1.54, Ge44 2.43, Ge45 2.43", "O81": "H83 0.96, Ge49 1.81", "H82": "Ge52 1.53"}, "hirshfeld_charges_e": {"Ge49": 0.22, "Ge52": 0.11, "O81": -0.31, "H82": -0.05}, "gap_eV": {"r²SCAN+rVV10": 1.49, "HSE06-D3(BJ)": 1.85}, "dipole_e_Å": 0.06}]}, "structures": {"about": "Positions in Å of the reacting groups and the atoms that hold them, with the vacuum along +z. The minima and saddles are r²SCAN+rVV10's. The slab is periodic in its plane, so two bonded atoms may be printed a cell apart.", "the path's start": "Ge41 4.33 4.17 14.04; Ge42 7.15 6.98 14.02; Ge44 7.00 1.50 14.04; Ge45 9.81 4.32 14.02; Ge49 6.19 5.13 15.30; Ge52 7.95 3.37 15.31; H73 5.81 5.55 16.73; H76 8.38 2.99 16.73; O81 5.70 2.89 17.82; H82 5.93 1.96 17.95; H83 4.74 2.90 17.81", "the saddle": "Ge41 4.28 4.13 13.96; Ge42 7.20 7.03 14.00; Ge44 7.06 1.53 14.07; Ge45 9.79 4.28 14.07; Ge49 5.70 5.59 15.29; Ge52 7.99 3.34 15.43; H73 4.75 6.57 16.04; H76 8.74 2.59 16.58; O81 5.91 4.83 17.35; H82 6.52 4.08 17.15; H83 5.08 4.46 17.66", "the path's end": "Ge41 4.28 4.18 14.03; Ge42 7.13 7.04 14.03; Ge44 7.03 1.46 14.03; Ge45 9.86 4.28 14.03; Ge49 5.49 5.83 15.38; Ge52 8.59 2.72 15.40; H73 4.45 6.85 15.89; H76 9.61 1.70 15.93; O81 6.26 5.14 16.85; H82 7.92 3.40 16.59; H83 5.71 5.31 17.63"}, "run_times": ["search for the step's paths with the learned potential PET-MAD and D3(BJ) (83 atoms): 1,932 s on 16 vCPUs (AMD EPYC).", "starts for a second search with the learned potential PET-MAD and D3(BJ) (83 atoms): 328 s on 8 vCPUs (AMD EPYC).", "searches for saddles and their ends with a learned potential, and not DFT (83 atoms): 99 s on one shared H100.", "single points on a second search's paths with the learned potential PET-MAD and D3(BJ) (83 atoms): 30 s on 4 vCPUs (AMD EPYC).", "search for the lowest product with the learned potential PET-MAD and D3(BJ) (83 atoms): 358 s on 16 vCPUs (AMD EPYC).", "first guesses at the step's saddles with the learned potential PET-MAD and D3(BJ) (83 atoms): 326 s on 16 vCPUs (AMD EPYC).", "relaxations with a learned potential, and not DFT (83 atoms): 51 s on one shared H100.", "checks of the proposed structures with the learned potential PET-MAD and D3(BJ) (83 atoms): 10 s on 8 vCPUs (Intel Xeon).", "single points of a molecule or a capped cluster in HSE06-D3(BJ), ωB97M-V, r²SCAN+rVV10, in a triple-zeta basis, in PySCF, 4 runs (23 to 26 atoms): 354 to 554 s each on 16 vCPUs (AMD EPYC, Intel Xeon).", "single points of a molecule or a capped cluster in HSE06-D3(BJ), ωB97M-V, r²SCAN+rVV10, in a triple-zeta basis, in PySCF (3 atoms): 12 s on 8 vCPUs (AMD EPYC)."]}